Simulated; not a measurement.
{"property": "XPS core-level shifts at a defect", "host": "crystalline InGaZnO₄, with Ga and Zn ordered in rows", "formula": "InGaZnO4", "space_group": "P2/m", "defect": "Ag on a site of Ga", "symbol": "Ag_Ga(0)", "charge": 0, "series": ["Core-level shifts of the host's atoms around a guest on a site of Ga in crystalline InGaZnO₄, with Ga and Zn ordered in rows"], "method": "Every value is calculated by DFT, and not measured, in the plane-wave PAW program VASP 6.6.1. The cell has 168 sites, on a lattice from r²SCAN in our DFT code, with one mean-value k-point, a cutoff of 410 eV, a finer grid for the density than usual and the PAW files Ag, Ga_d_GW, In_d, O and Zn. The start is the lowest state of this charge in an earlier search of many sites, shapes and spins, in r²SCAN and HSE06. Its relaxation is in the meta-GGA r²SCAN, as a closed shell. That state's bonds, charges and core levels are used to choose at most three atoms, within 5.5 Å of the defect. On that structure, r²SCAN, the screened hybrid HSE06 and the GGA PBEsol give each one's binding energy as the difference of two total energies (ΔSCF), without and with a whole core hole. Its electron leaves the cell, the valence electrons relax, and the atoms and the other core electrons are held. The hole has no spin, and there is no spin–orbit coupling. Such an energy holds a constant of the PAW file, so only its shift is given, from a reference in the same supercell. Our own code aligns each cell with the perfect one by its far atoms' core levels, and takes out the potential of a charged defect's images, as Kumagai and Oba's point charges (Phys. Rev. B 89, 195205) in the crystal's calculated static permittivity. Bader charges are from critic2, with the smooth valence density summed in the whole density's basins, so they can differ from all-electron ones. The warm-ups start from neutral atoms' density, which in a charged cell draws a harmless warning from VASP's mixer (BRMIX).", "definitions": "A positive shift is to a higher binding energy. It's that between two peaks of one sample, with one Fermi level, in the limit of few defects. A defect that moves the Fermi level also moves all the peaks together, which isn't counted. A charged defect's own potential is counted, with no screening by free carriers or by a nearby defect of the other sign. The initial-state part is from the Kohn–Sham core level in the ground state, and the screening part is the rest, which is negative where the electrons screen the hole better than at the reference. The final state is the one that an SCF with a closed shell reached, and there are no satellites, widths or intensities. Few atoms lie beside a dilute defect, so a shift doesn't show that its peak could be seen. A small v is a vacancy.", "lab_check": "This method missed its lab check, whose mark was a mean miss of 25%. On 36 shifts of a host's atom with one or two known bonds changed, r²SCAN's mean miss was 0.63 eV, or 56% of the measured shifts' mean size (59% in HSE06 and 52% in PBEsol). Of the 34 that were measured at 0.3 eV or more, it gave 33 the right sign and 1 almost no shift, but it gave the smaller shift of Si–H in silicon the wrong sign. All are lines of O, C, Si, Ge or As, so no metal's line was checked, and none was measured at a lone defect in a bulk crystal. They are of the same bond at a surface, at an interface or in a film, where its strain, screening and charge differ. Our shift was too large in 13 of the 14 where our defect was charged (mostly O–H), and too small in 15 of the 22 where it was neutral. On 6 shifts between two forms of a guest, mostly in heavily doped or implanted samples, r²SCAN's mean miss was 2.55 eV (89%), with every sign right. Most of that miss is from two shifts in SiO₂ between forms of opposite charge, which it made about 2.5 times too large.", "known_error": "In our tests in r²SCAN, a cell about twice as large moved 35 shifts at 16 charged defects by a mean 0.02 eV (1.5% of their mean size) and at most 0.08, and 12 shifts at 6 neutral ones by a mean 0.04 eV (6%) and at most 0.15, at a deep defect in silicon. A cutoff of 600 eV with harder PAW files for the light elements moved 20 shifts by a mean 0.01 eV (0.7%). Like atoms' core levels in the perfect cells differ by up to 0.04 eV, and mostly by under 0.01, so a shift of under 0.1 eV means little. Searching 47 defects again, with three times the random moves, found a state that was over 0.1 eV lower at 5 of their 154 stable charges (3%), all in oxides.", "lines": [{"line": "Ag 3d", "atom": "Ag1", "which": "the defect's own Ag", "neighbours_in_r²SCAN": "5 O at 1.99 to 2.17 Å", "Bader_charge_in_r²SCAN_e": 1.11, "against": "the line of Ag_Ga(-2) in the same crystal", "no_value": {"r²SCAN": "With the core hole, a level was partly filled."}}, {"line": "O 1s", "atom": "O2", "which": "the O whose bonds the defect changes most, or one of several such, which is on or near a site of its own, 2.0 Å from the nearest part of the defect", "neighbours_in_r²SCAN": "1 Ag at 1.99 Å and 3 In at 2.23 to 2.26 Å", "Bader_charge_in_r²SCAN_e": -1.12, "against": "the line of O on the same kind of site in the perfect crystal", "note": "With the hole the lowest empty level lies only 0.10 eV in r²SCAN and 0.07 eV in PBEsol above the highest filled one, at this k-point, and the far atoms feel only part of the charge that they do of a hole in the perfect crystal (66% in PBEsol). So some charge may have fallen towards that hole, or another final state may lie close by, and this shift is less sure.", "shift_eV": {"r²SCAN": 0.15, "HSE06": 0.3, "PBEsol": 0.15}, "shift_from_the_mean_line_of_all_its_sites_eV": {"r²SCAN": 0.05, "HSE06": 0.2, "PBEsol": 0.03}, "agreement_between_methods": "The three methods agree on the sign. They span 0.15 eV, or 75% of their mean size.", "parts_in_r²SCAN_eV": {"initial_state": 0.72, "screening": -0.57}, "alignment_and_images_included_in_r²SCAN_eV": 0.03, "reference_sites_in_r²SCAN": [{"share": 0.25, "neighbours": "2 Ga at 1.88 to 2.15 Å and 2 Zn at 1.97 to 1.98 Å", "Bader_charge_e": -1.3, "shift_from_the_mean_eV": 0.07}, {"share": 0.25, "neighbours": "2 Ga at 1.89 to 1.90 Å and 2 Zn at 1.99 to 2.34 Å", "Bader_charge_e": -1.3, "shift_from_the_mean_eV": 0.27}, {"share": 0.25, "neighbours": "1 Zn at 1.98 Å and 3 In at 2.15 to 2.17 Å", "Bader_charge_e": -1.28, "shift_from_the_mean_eV": -0.24}, {"is_this_atom's": true, "share": 0.25, "neighbours": "1 Ga at 1.94 Å and 3 In at 2.21 to 2.23 Å", "Bader_charge_e": -1.3, "shift_from_the_mean_eV": -0.1}]}, {"line": "O 1s", "atom": "O3", "which": "of the O at and around the defect, the one with the largest initial-state shift, which is on or near a site of its own, 2.0 Å from the nearest part of the defect", "neighbours_in_r²SCAN": "1 Ga at 1.95 Å, 1 Ag at 2.02 Å and 2 Zn at 2.06 Å", "Bader_charge_in_r²SCAN_e": -1.11, "against": "the line of O on the same kind of site in the perfect crystal", "note": "With the hole the lowest empty level lies only 0.09 eV in r²SCAN above the highest filled one, at this k-point, and the far atoms feel only part of the charge that they do of a hole in the perfect crystal (51% in r²SCAN). So some charge may have fallen towards that hole, or another final state may lie close by, and this shift is less sure.", "shift_eV": {"r²SCAN": 0.32, "HSE06": 0.5}, "shift_from_the_mean_line_of_all_its_sites_eV": {"r²SCAN": 0.39, "HSE06": 0.57}, "no_value": {"PBEsol": "With the core hole, the far atoms feel about half of the usual charge or less, by a rough test of ours. So unless a filled defect level is only polarised, the valence band may have given the defect much of an electron, leaving a hole spread over the cell, whose energy this cell can't give."}, "agreement_between_methods": "The two methods agree on the sign. They span 0.18 eV, or 44% of their mean size.", "parts_in_r²SCAN_eV": {"initial_state": 1.1, "screening": -0.78}, "alignment_and_images_included_in_r²SCAN_eV": 0.03, "reference_sites_in_r²SCAN": [{"is_this_atom's": true, "share": 0.25, "neighbours": "2 Ga at 1.88 to 2.15 Å and 2 Zn at 1.97 to 1.98 Å", "Bader_charge_e": -1.3, "shift_from_the_mean_eV": 0.07}, {"share": 0.25, "neighbours": "2 Ga at 1.89 to 1.90 Å and 2 Zn at 1.99 to 2.34 Å", "Bader_charge_e": -1.3, "shift_from_the_mean_eV": 0.27}, {"share": 0.25, "neighbours": "1 Zn at 1.98 Å and 3 In at 2.15 to 2.17 Å", "Bader_charge_e": -1.28, "shift_from_the_mean_eV": -0.24}, {"share": 0.25, "neighbours": "1 Ga at 1.94 Å and 3 In at 2.21 to 2.23 Å", "Bader_charge_e": -1.3, "shift_from_the_mean_eV": -0.1}]}], "structure_in_r²SCAN": {"shape": "One Ag lies on a 5-fold site of Ga, with 5 O at 1.99 to 2.17 Å.", "largest_force_eV_per_Å": 0.02, "triplet_above_the_closed_shell_at_this_structure_and_k_point_eV": 0.81, "nearest_and_most_shifted_atoms": {"columns": "atom, x, y and z (Å from the defect's middle), Bader charge (e), and initial-state shift (eV; Ag 3d, Ga 2p, In 3d, O 1s and Zn 2p) from its own site in the perfect crystal, or for one of the defect's own atoms from its reference", "rows": ["Ag1 0.000 0.000 0.000 +1.11 +5.17", "O2 0.001 0.005 1.990 -1.12 +0.72", "O3 0.050 0.031 -2.018 -1.11 +1.10", "O4 0.031 -2.142 -0.259 -1.19 -0.09", "O5 -1.836 1.109 -0.260 -1.20 -0.11", "O6 1.847 1.078 -0.344 -1.18 +0.02", "Ga7 1.710 0.997 -2.345 +1.93 +0.04", "Zn8 -0.019 -1.991 -2.425 +1.34 +0.10", "Zn9 -1.733 0.988 -2.425 +1.34 +0.10", "Ga10 1.690 -2.909 0.054 +1.92 -0.14", "Zn11 -3.366 -0.022 0.126 +1.33 -0.09", "Zn12 3.369 -0.008 0.147 +1.33 -0.03", "Ga13 -1.672 2.931 0.050 +1.92 -0.14", "Zn14 -1.709 -2.912 0.124 +1.33 -0.09", "Zn15 1.681 2.940 0.147 +1.33 -0.03", "In16 -1.667 0.969 3.112 +1.94 +0.08", "O17 3.294 -0.056 -2.245 -1.30 -0.13", "O18 1.731 -2.880 -2.144 -1.30 -0.16", "O19 -1.624 2.948 -2.147 -1.31 -0.16", "O20 -3.421 -0.072 -2.255 -1.30 -0.12"]}, "references": {"Ag_Ga(-2)": "One Ag lies on a 5-fold site of Ga, with 5 O at 2.21 to 2.59 Å."}, "primitive_cell_Å": ["6.6346 0.0248 0.0275", "-1.6479 2.8543 0.0000", "1.6985 0.9806 8.6074"], "supercell_matrix": [[-2, -3, 1], [0, 3, -1], [-1, -3, -1]], "nearest_image_Å": 13.2}, "run_times": ["r²SCAN relaxation in VASP, with core levels and a triplet's single point, 2 runs (168 atoms): 1,605 to 2,580 s each on 16 vCPUs (AMD EPYC, Intel Xeon).", "r²SCAN relaxation of the perfect cell in VASP, with core levels (168 atoms): 1,183 s on 16 vCPUs (AMD EPYC).", "r²SCAN single point in VASP, and its Bader charges in critic2, 3 runs (168 atoms): 760 to 1,309 s each on 16 vCPUs (AMD EPYC, Intel Xeon).", "r²SCAN single points without a core hole and with each, in VASP, from a semilocal warm-up, 3 runs (168 atoms): 1,332 to 4,947 s each on 16 vCPUs (AMD EPYC, Intel Xeon).", "HSE06 single point without a core hole, in VASP, from a semilocal warm-up, 2 runs (168 atoms): 3,777 to 3,857 s each on 16 vCPUs (AMD EPYC).", "HSE06 single point with a core hole, in VASP, from a semilocal warm-up, 6 runs (168 atoms): 2,747 to 4,194 s each on 16 vCPUs (AMD EPYC, Intel Xeon).", "PBEsol single points without a core hole and with each, in VASP, from a semilocal warm-up, 2 runs (168 atoms): 1,328 to 3,202 s each on 16 vCPUs (AMD EPYC).", "PBEsol single point without a core hole, in VASP, from a semilocal warm-up (168 atoms): 293 s on 16 vCPUs (AMD EPYC)."]}